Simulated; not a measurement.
{"formula": "ZnS", "space_group": "F-43m", "property": "point defect", "of": {"defect": "As on S's site"}, "method": {"name": "r²SCAN supercell at one k-point, searched from several starting structures in PBEsol, corrected for its size, and set against HSE06's band edges, with the energies of the states that are stable or nearly so from a larger supercell of 128 atoms", "program": "VASP 6.6.1, with our DFT code for the band edges and the permittivity, and pydefect 0.10.1 for the correction", "known_error": "Twenty-four acceptors' levels were 0.26 eV from measured ones on average, and mostly too deep, and localised holes were up to 0.8 eV too deep; formation energies were 0.5 eV off for Schottky and Frenkel pairs, nearly all in halides, and a like calculation of neutral oxygen vacancies was 0.8 eV off; those tests had no larger supercell, with which 21 acceptors' error fell from 0.22 to 0.16 eV."}, "notes": ["The remaining notes are on the crystal's structure and ground state.", "The gap in r²SCAN is typically 20 to 30% too narrow, by our tests."], "caution": "Some of these results are doubtful; see the notes after them.", "values": {"host_band_gap_eV": 3.37, "stable_charges": [1, 0, -1], "transition_levels": [{"charges": "+1/0", "above_valence_band_eV": null, "below_conduction_band_eV": null}, {"charges": "0/-1", "above_valence_band_eV": 1.25, "below_conduction_band_eV": 2.12, "kind": "hole localised at the defect"}], "formation_energy_with_fermi_level_at_valence_band_top_eV": {"+3": 1.3, "+2": 0.9, "+1": 0.8, "0": 1.27, "-1": 2.52}, "formation_energy_with_fermi_level_in_mid_gap_eV": 0.83, "growth_for_these_energies": {"favours_the_defect": "most", "chemical_potentials_from_elements_at_0_K_eV": {"As": -0.23, "S": -1.75}, "in_equilibrium_with": ["solid Zn₃As₂ from the Materials Project", "solid ZnAs₂ from the Materials Project"]}, "unpaired_electrons": {"+1": null, "0": 1, "-1": 0}}, "structure": {"cell": {"a": 5.39}, "sites": [["Zn", "4a", 0, 0, 0], ["S", "4c", 0.25, 0.25, 0.25]], "relaxed_in": "r²SCAN", "starting_structure": "a measured one from the Crystallography Open Database"}, "ground_state": {"method": "r²SCAN", "program": "our DFT code", "energy_above_hull_meV_per_atom": 0, "magnetic_order": "none"}, "notes_on_the_results": {"notes": ["Charges from +3 to −1 were calculated, in a supercell of 54 atoms whose images lie 11.4 Å apart. There, at one mean-value k-point, away from Γ, VASP relaxed 16 defect structures with PBEsol, and then, with r²SCAN, the best at each charge that the defect held. A relaxation stops, often at its first step in the second functional, once it is predicted to gain under 4 meV more in the first or 8 meV in the second, and that gain is counted. One that runs out of steps may have up to 50 meV left. The size correction (after Kumagai and Oba) uses a static permittivity of 8.5.", "Aligned by the mean electrostatic potential, HSE06's valence-band top lies 0.46 eV below r²SCAN's, and its conduction-band bottom 0.20 eV above r²SCAN's, whose gap is 2.71 eV with the supercell's settings. Unless it is said below, a deep level stays put while those edges move, so its depth changes by that edge's shift.", "With r²SCAN, VASP also relaxed the states that are stable or nearly so in a larger supercell, of 128 atoms whose images lie 15.2 Å apart, and corrected them likewise. That changed their energies by −0.09 eV at +2, +0.06 eV at +1, +0.08 eV at 0, +0.10 eV at 0 with the hole trapped and −0.03 eV at −1. The results include those changes, while the structures, the relaxation that follows a capture and any other state's energy are the first cell's. Counting from the valence-band top, the first cell alone gave (+1/0) unsettled at 0.43 eV; (0/−1) at 1.38 eV. A still larger cell might move (0/−1) by up to as much again, either way.", "The level (+1/0) isn't settled, since if the localised hole comes out too deep, it comes out too near the valence band. The crossing (+1/−1) doesn't depend on that, and lies 0.86 eV above the valence-band top. At the level (0/−1) the hole is localised on a single As (one with 4 Zn neighbours). Its energy is taken from the orbital that it empties, in the distorted cell with that orbital filled, since r²SCAN would spread it out, and moves with the valence-band top from r²SCAN to HSE06.", "At a charge of −1, it has 4 Zn at 2.33 Å, where S had 4 Zn at 2.33 Å. At a charge of +1, with two unpaired electrons and 38% of the atoms' spin on one As, it has 4 Zn at 2.41 to 2.52 Å, where S had 4 Zn at 2.33 Å. At a charge of 0 the defect has the localised hole. 37% of its orbital is on one As, with 21% in all on two Zn and 18% in all on two S nearby. The As's 4 bonds to Zn, of 2.33 Å, lengthen by between 0.02 and 0.13 Å.", "The following capture's numbers are only for information, and aren't settled, since the carrier is loosely trapped, and in GaN such a one's emission came out 0.8 eV too low. At a charge of 0 the defect can capture an electron from the conduction-band bottom, which frees 2.12 eV. The atoms then move, by 2.1 amu^½ Å in mass-weighted distance, and give 0.40 eV to phonons, so the emission peaks at 1.72 eV. Of that relaxation, 0.13 eV is the correction for the cell's size, mostly for the ions' polarisation beyond it. The motion and its forces are only those within the cell. By the forces that set off that motion, the phonons' mean energy is 29 meV, and so the Huang–Rhys factor is 14. That makes the band 0.25 eV wide at half its height in the cold, and 0.36 eV at 300 K. The two states' parabolas cross 1.9 eV up, which is the classical barrier to capture without light. Any error in HSE06's gap passes into these energies.", "The spin isn't settled, since in the first supercell, with no unpaired electrons the charge of +1 lies only about 0.08 eV higher than with two.", "These numbers aren't settled, and are only for information. Counted from the valence-band top, the runs put the level (+1/0) at 0.47 eV.", "With the Fermi level less than 0.86 eV below the conduction-band bottom its energy is below zero, so it would form until it had pushed the Fermi level back.", "The size correction reaches 1.7 eV in the first supercell, so the energy at a charge of +3 is less sure. In GaN, two holes that spread as far over their neighbours as this one still came out about 0.2 eV too deep in the larger supercell. Each charge's spin was chosen at a k-point that splits degenerate levels, and in PBEsol unless another came close there, so a higher one may be the true one. Only the nearest neighbours are listed, so longer bonds may be left out. HSE06 often makes so wide a gap too narrow, by a few tenths of an eV or, in the widest, by over 2 eV, so levels may lie further from one edge or both than is given, and one just inside the true gap may be missed. The edges' error also passes into the formation energies of charged states, and of those with a shallow or localised carrier.", "The functionals r²SCAN, HSE06 and DD-RSH-CAM agree that this defect can turn positive (a donor level) or negative (an acceptor level), but not on its charges: in r²SCAN it is stable at a charge of +1, 0 and −1; in HSE06 at +2, +1, 0 and −1; in DD-RSH-CAM at +3, +2, +1, 0 and −1. A level counts here however deep it is, and needn't dope the crystal. Of the levels that can be compared, (+2/+1) differs most: HSE06 and DD-RSH-CAM put it 3% and 12% of the way up their gaps, and differ by 9% of the gap. Levels that aren't settled in r²SCAN are left out of this comparison, and the functionals may differ more on those. These results aren't independent: each hybrid starts from r²SCAN's structures and spins and tries no other charge, and r²SCAN takes HSE06's band edges.", "Across a series of dopants on S's site in this crystal, r²SCAN, HSE06 and DD-RSH-CAM mostly agree on the trend of the levels that all three give as values. Among 5 dopants, 12 pairs of those levels have the same charges and lie at least 5% of the gap apart in some functional, and all three put 11 of these pairs in the same order. That leaves out any level that one of them doesn't settle, on which they may agree less."]}, "run_times": {"this_property": ["Our DFT code, r²SCAN single point (2 atoms, 6×6×6 k-mesh): 4 s on 4 vCPUs (AMD EPYC).", "Our DFT code, HSE06 single point (2 atoms, 6×6×6 k-mesh): 4 s on 16 vCPUs (AMD EPYC).", "Our DFT code, r²SCAN single point with band energies (2 atoms, 432 k-points, bands at 4 k-points): 3 s on 4 vCPUs (AMD EPYC).", "Our DFT code, r²SCAN DFPT Γ-point phonons, permittivity and Born charges with their ground state (2 atoms, 7×7×7 k-mesh, further k-points of its own for the field's response): 7 s on 4 vCPUs (AMD EPYC).", "pydefect, finite-size charge corrections, 28 runs: 1 to 4 s each on 4 vCPUs (AMD EPYC), summing to 59 s.", "Its runs, timed or not, include those on the perfect crystal, and any on an element, but not those behind its hull of competing phases."]}}